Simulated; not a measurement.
{"formula": "CsCr5Te8", "space_group": "C2/m", "property": "Bader charges", "method": {"name": "r²SCAN+rVV10, with Bader's analysis of the density", "program": "our DFT code", "known_error": "In our tests on over 100 crystals, our DFT code's and VASP's mean charges of an element differed by 0.01 e in the median, and by about 0.3 e at most, in perchlorates, where our DFT code's match a calculation with all the electrons."}, "notes": ["Sites are numbered by element in the order of the structure's list, and are given only where an element's atoms differ by 0.05 e or more.", "A Bader charge is not an oxidation state: in a salt it's usually smaller, and in an alloy it also counts how the atoms share the space.", "Our own script averages the atoms' charges, and gives any maximum of the density on a bond between two like atoms of a non-metal or metalloid to those atoms.", "Electrons between the atoms, as in an electride, count as an atom's unless the density has a maximum there.", "The values leave out spin–orbit coupling.", "The remaining notes are on the crystal's structure and ground state.", "r²SCAN+rVV10 can give a metal moments that are too large, or that the real one lacks, and can choose the wrong order.", "r²SCAN's large moments on Cr made several metals' volumes over 5% too large in our tests."], "structure": {"cell": {"a": 20.469, "b": 3.993, "c": 9.714, "beta": 104.17}, "sites": [["Cs", "2a", 0, 0, 0], ["Cr", "2d", 0, 0.5, 0.5], ["Cr", "4i", 0.1598, 0, 0.4853], ["Cr", "4i", 0.2041, 0, 0.8318], ["Te", "4i", 0.0735, 0, 0.6583], ["Te", "4i", 0.2607, 0, 0.3418], ["Te", "4i", 0.3291, 0, 0.0076], ["Te", "4i", 0.411, 0, 0.6688]], "relaxed_in": "r²SCAN+rVV10", "starting_structure": "a calculated one from the Materials Project"}, "values": {"mean_charges_e": {"Cs": 0.78, "Cr": 1.0, "Te": -0.72}, "charges_of_unlike_sites_e": {"Te1": -0.73, "Te2": -0.78, "Te3": -0.67, "Te4": -0.72}, "mean_basin_volumes_Å3": {"Cs": 37.0, "Cr": 12.3, "Te": 35.8}}, "ground_state": {"method": "r²SCAN+rVV10", "program": "our DFT code", "energy_above_hull_meV_per_atom": 0, "magnetic_order": "ferromagnetic"}, "run_times": {"this_property": ["Our DFT code, r²SCAN+rVV10 single point with Bader charges (14 atoms, 320 k-points, spin-polarised): 2.0 min on 16 vCPUs (AMD EPYC)."]}}